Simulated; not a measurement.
{"formula": "RbAg2IrCl8", "space_group": "P-1", "property": "orbital make-up of the electronic states", "method": {"name": "r²SCAN+rVV10, with Löwdin's projections of the states", "program": "our DFT code", "known_error": "In our tests on 61 crystals, our DFT code and VASP agreed within 0.05 eV on a centre and 1 point on a share nine times in ten, but another choice of orbitals often changes a share by 10 to 60% of itself, and typically moves a centre by 0.1 eV, or by 0.3 for an early metal's d and 0.7 for a metal's p."}, "notes": ["Our DFT code projects the states on free atoms' orbitals, made orthogonal by Löwdin's method, and our own script averages over energy, so counts and shares are approximate.", "A shell's centre is the mean energy of the middle 80% of its filled states, over all its element's atoms, and its marks are the means around their 10% and 90% points. Its count includes its share of the bonds, so a formally empty shell has one too.", "Energies are from the Fermi level, and states are counted down to −12 eV, or −17 for Rb 4p and Cl 3p. A shell may have gaps between its marks, so its centre is a mean and needn't be a level. Weight in a distant band can pull a mark far out, and the centre too.", "Densities of states are of both spins, and are converged to about 5%, except beside narrow peaks and in dips. Those at the Fermi level are averaged over about 0.1 eV, so beside a steep edge they take in its tail.", "The empty d shell of Rb isn't projected on, though those of Ca, Sr and Ba are. So the other atoms' figures take in part of that weight, and can read up to about a fifth higher than they would beside one of those three.", "The rest of the states lies in shells that aren't named, such as most elements' outer s, or in no orbital, as between the atoms. Most metals' empty p shells aren't projected on, so their neighbours' counts and shares take in part of that weight.", "These states are calculated without spin–orbit coupling, which would split Ir 5d and Rb 4p.", "The remaining notes are on the crystal's structure and ground state.", "Without a U, r²SCAN+rVV10 can turn an insulating oxide or halide with moments into a metal.", "The magnetic orders were compared without spin–orbit coupling, which is strong on Ir, and can change which is lowest.", "r²SCAN+rVV10 can give a metal moments that are too large, or that the real one lacks, and can choose the wrong order."], "caution": "The crystal's structure or ground state is in some doubt; see the notes after the results.", "structure": {"cell": {"a": 6.268, "b": 6.226, "c": 7.847, "alpha": 77.23, "beta": 84.95, "gamma": 86.08}, "sites": [["Rb", "1a", 0, 0, 0], ["Ag", "2i", 0.466, 0.5316, 0.2258], ["Ir", "1g", 0, 0.5, 0.5], ["Cl", "2i", 0.0544, 0.5464, 0.7801], ["Cl", "2i", 0.1928, 0.8099, 0.3769], ["Cl", "2i", 0.317, 0.2851, 0.5081], ["Cl", "2i", 0.4869, 0.2168, 0.0652]], "relaxed_in": "r²SCAN+rVV10", "starting_structure": "a calculated one from the Alexandria database"}, "values": {"filled_shells": {"Rb 4p": {"electrons_per_atom": 6.0, "centre_eV": -9.44, "lower_mark_eV": -9.5, "upper_mark_eV": -9.4}, "Ag 4d": {"electrons_per_atom": 9.7, "centre_eV": -2.78, "lower_mark_eV": -4.3, "upper_mark_eV": -1.1}, "Ir 5d": {"electrons_per_atom": 7.2, "centre_eV": -2.99, "lower_mark_eV": -5.3, "upper_mark_eV": -0.3}, "Cl 3p": {"electrons_per_atom": 5.4, "centre_eV": -2.8, "lower_mark_eV": -5.1, "upper_mark_eV": -0.8}}, "states_at_the_fermi_level_per_eV_per_atom": 0.44, "mean_states_per_eV_per_atom_in_ranges_from_the_fermi_level": {"−1.5 to 0 eV": 0.88, "−0.3 to 0 eV": 0.75, "0 to 0.3 eV": 0.36, "0 to 1.5 eV": 0.11}, "shares_at_the_fermi_level_percent": {"Cl 3p": 50, "Ir 5d": 31, "Ag 4d": 17, "the rest": 2}, "states_at_the_fermi_level_per_eV_per_atom_of_its_element": {"Ag 4d": 0.45, "Ir 5d": 1.61, "Cl 3p": 0.33}}, "ground_state": {"method": "r²SCAN+rVV10", "program": "our DFT code", "energy_above_hull_meV_per_atom": 45, "magnetic_order": "ferromagnetic"}, "notes_on_the_results": {"notes": ["Within 1.5 eV of the Fermi level the density of states, per eV and atom and averaged over about 0.1 eV, is highest (1.35) at −1.35 eV. Within 1.5 eV of the Fermi level it is lowest (0.000) at +1.45 eV.", "The remaining notes are on the crystal's structure and ground state.", "The crystal's relaxation moved far from the starting structure.", "Spin–orbit coupling takes the ground state's density of states at the Fermi level from 0.44 to 0.63 per eV per atom. So large a change may come from a sharp peak, and is then unreliable.", "Spin–orbit coupling takes the ground state's largest spin moment from 0.42 to 0.26 μB."]}, "run_times": {"this_property": ["Our DFT code, r²SCAN+rVV10 single point with density of states (12 atoms, 180 k-points, 1,089-point k-mesh for the density of states, spin-polarised): 4.3 min on 16 vCPUs (Intel Xeon)."]}}